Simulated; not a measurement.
{"material": "amorphous SiO₂/largely crystalline HfO₂ with an oxide layer of Po, at 3.6×10¹⁴ cations/cm²", "family": "thinner and thicker dipole layers between amorphous silica and largely crystalline hafnia", "design": {"dopant": "Po", "codopant": null, "share": 50, "cations": 4}, "added_cations_1e14_per_cm2": {"Po": 3.63}, "method": "Learned potentials made this structure. NEP89 quenched the two films, and PET-MAD relaxed them, and then, with every mass set to 25 u, melted the middle of the stack at 5000 K, held it at 3200 K for 4.5 ps, cooled it to 1400 K in 9 ps and then to 100 K, and relaxed it. r²SCAN at 500 eV (PAW, Γ point, dipole correction) then relaxed it for up to 12 steps, towards 0.12 eV/Å. Atoms tagged 0 stayed where the potentials put them, and those tagged 2 moved as one body. The undoped stacks' and crystalline oxides' values were calculated beforehand in the DFT code, with the same PAW files. A threshold shift is the vacuum step of a blank, which is the same stack with a layer of HfO₂, less this stack's. The blank's layer has as many cations as this one. What HSE06 adds to the blank is taken from a blank with eight. No cell was tested for whether bonds still join the silica to the hafnia.", "check_against_measurements": "At this dose the method failed its check. With La, Al and Y, mean shifts from the blank were 0.165 V off, where predicting no shift gives 0.166, though the three came out in the measured order. From the stack with no layer, which wasn't the check's zero, they were 0.05 V off. The measured values were interpolated or scaled from other doses, and the other elements and quantities are unchecked at this one. No measured shift was compared for Po.", "limits": "There is no silicon channel, gate metal or fixed charge, and the layer was put at the interface by hand. The potentials have no explicit long-range electrostatics. PET-MAD's energies favour large dipoles more than r²SCAN's do, so it probably exaggerates differences between layers. The slab's free faces can set its gap. The melt's height is fixed by an assumed volume for each oxide, which the added thickness mostly repeats.", "note": "This is one small glass. Its step scatters from glass to glass by 0.6 to 1.2 V, depending on the layer, so only the mean of many is a prediction. A state's shares are as the DFT code divides it among the atoms, and another division would give other shares.", "zero_of_the_shifts": "The blank only adds HfO₂ to HfO₂, which should shift nothing, yet its vacuum step lies 0.21 ± 0.05 V from that of the stack with no layer, for an unknown cause. So the zero of these shifts is unsure by about that much, and those from the blank were mostly more negative than the measured ones.", "threshold_shift_of_all_cells_V": {"mean": -0.795, "standard_error": 0.072, "cells": 125, "mean_from_the_stack_with_no_layer": -0.567}, "r2SCAN": {"vacuum_step_hafnia_less_silica_eV": -1.257, "slab_gap_eV": 1.996, "highest_filled_state_shares": {"O": 0.94, "Si": 0.01, "Hf": 0.03, "Po": 0.01}, "lowest_empty_state_shares": {"O": 0.46, "Si": 0.04, "Hf": 0.0, "Po": 0.5}, "threshold_shift_V": -0.285, "largest_force_left_eV_per_angstrom": 0.076, "dopants": {"Po": {"effective_coordination_number": 4.71, "oxygen_bond_angstrom": 2.177, "share_of_its_oxygens_on_Si": 0.45, "share_of_its_oxygens_on_Hf": 0.64}}, "Si_O_Si_bridges": 40, "oxygens_on_one_Si": 16, "O_O_bonds": 0}, "structure_from_the_learned_potentials": {"cell_angstrom": [10.5, 10.5, 28.0], "elements": "O Si Si Si O O O Si O O O O O O O Si O O Si Si O O Si O O Si O O Si O Si O Si O Si O O O Si O O O O O Si Si O O O Si O O O O Si O O Si O O O O O Si O Si O Si Si Si O O O O O Hf O Hf O O Hf Hf Hf Hf Hf O O O Hf O O O O Hf O Hf O O O O O O O O O O O O O Hf O Hf Hf O Hf Hf O O O O Hf Hf O O O Hf O O Hf O Hf Hf Hf O O O Hf O O O O Hf O O O Po O O O O O Po O O Po Po", "tags": "111010100110101011000100100011101000011111101111011010101000010100111010111121111111212121222221221212221222122122211111211122211122221122122121111111111111", "positions_angstrom": [[0.129, 8.191, 13.004], [7.656, 9.325, 10.183], [1.481, 8.364, 12.13], [6.634, 8.382, 7.436], [3.025, 2.688, 17.208], [3.826, 2.789, 8.751], [5.074, 6.559, 10.128], [9.465, 2.589, 8.203], [0.504, 2.255, 7.74], [2.604, 7.538, 12.972], [1.133, 8.019, 10.574], [0.215, 10.23, 7.697], [5.925, 4.016, 13.53], [9.564, 5.928, 6.016], [7.556, 0.399, 10.485], [0.152, 10.073, 6.062], [8.566, 1.668, 14.911], [6.911, 5.18, 11.362], [8.408, 1.641, 5.767], [4.251, 2.934, 7.211], [5.741, 6.997, 7.438], [8.588, 4.396, 13.152], [5.97, 5.375, 7.358], [7.142, 5.053, 6.295], [7.215, 2.663, 11.672], [5.689, 0.572, 6.029], [8.088, 7.968, 6.892], [10.138, 7.206, 8.327], [2.788, 7.548, 14.605], [2.283, 9.955, 12.06], [5.772, 5.091, 10.256], [8.391, 1.663, 7.401], [3.749, 2.743, 10.362], [6.766, 9.087, 8.878], [2.854, 0.858, 6.074], [1.548, 0.157, 5.402], [4.211, 0.313, 5.359], [1.131, 0.701, 9.922], [10.145, 7.54, 9.968], [10.414, 7.702, 17.212], [4.753, 3.93, 10.773], [9.339, 1.277, 12.22], [2.252, 3.069, 10.931], [4.683, 4.481, 6.912], [5.302, 7.812, 11.12], [7.16, 4.068, 12.527], [6.81, 8.467, 11.252], [9.22, 2.353, 9.812], [3.076, 2.492, 6.149], [9.32, 0.732, 13.861], [9.641, 6.422, 11.008], [6.43, 4.784, 8.794], [9.185, 8.874, 10.078], [9.149, 4.119, 7.807], [1.84, 4.673, 14.494], [2.651, 0.53, 7.685], [3.982, 1.223, 11.014], [9.586, 7.378, 6.793], [9.504, 0.503, 5.368], [8.792, 3.213, 5.368], [6.974, 1.133, 5.178], [5.074, 5.093, 15.792], [6.045, 9.573, 6.523], [4.792, 3.955, 14.674], [5.433, 1.809, 7.065], [8.686, 4.574, 6.313], [2.215, 6.119, 15.394], [8.293, 1.714, 11.0], [4.009, 10.233, 11.732], [1.196, 0.878, 8.318], [8.74, 9.732, 13.991], [10.424, 8.464, 5.896], [6.928, 2.7, 17.137], [0.448, 0.667, 14.04], [1.476, 2.697, 19.289], [10.203, 8.676, 15.074], [10.226, 1.347, 21.007], [3.033, 3.931, 18.743], [6.554, 5.815, 18.028], [4.997, 0.213, 18.959], [9.444, 6.179, 13.045], [10.247, 3.636, 18.69], [8.425, 6.736, 17.206], [10.19, 9.334, 18.541], [6.726, 5.126, 22.395], [8.582, 7.807, 18.99], [4.977, 9.078, 22.76], [4.813, 2.468, 15.307], [4.978, 7.71, 21.289], [4.884, 10.131, 13.032], [3.222, 3.876, 20.81], [6.726, 6.594, 21.001], [10.229, 3.875, 20.812], [10.226, 5.124, 22.398], [3.224, 1.346, 21.004], [8.369, 1.218, 16.861], [4.973, 3.829, 22.76], [1.479, 9.075, 22.761], [1.383, 10.436, 18.317], [10.225, 6.594, 21.005], [4.989, 3.061, 18.921], [1.478, 3.828, 22.772], [1.475, 1.017, 22.822], [8.476, 1.021, 22.821], [3.306, 8.029, 17.241], [8.472, 6.273, 22.819], [6.733, 3.873, 20.812], [4.977, 1.019, 22.814], [9.367, 6.859, 15.221], [4.976, 2.46, 21.288], [6.733, 9.123, 20.806], [5.002, 1.636, 17.089], [1.475, 7.709, 21.287], [1.475, 6.271, 22.819], [8.477, 7.712, 21.287], [1.756, 6.796, 17.55], [6.541, 0.234, 16.757], [1.72, 8.607, 15.2], [8.477, 2.768, 19.255], [1.53, 7.975, 19.181], [10.226, 10.372, 22.392], [3.235, 9.536, 18.555], [0.748, 5.223, 13.46], [9.719, 10.045, 16.535], [3.228, 6.595, 21.005], [6.728, 10.375, 22.391], [10.228, 9.124, 20.805], [8.874, 4.904, 17.863], [6.925, 3.972, 18.635], [1.252, 3.444, 15.372], [1.475, 2.462, 21.296], [8.478, 2.464, 21.294], [3.225, 10.371, 22.391], [8.481, 3.829, 22.771], [3.573, 5.691, 18.06], [6.78, 7.746, 16.444], [3.225, 5.124, 22.396], [6.73, 1.346, 21.002], [10.251, 2.2, 17.258], [4.978, 6.271, 22.822], [8.479, 9.078, 22.762], [5.002, 6.703, 16.956], [3.225, 9.123, 20.804], [7.659, 7.082, 13.398], [1.183, 5.035, 18.318], [6.243, 8.39, 13.954], [4.362, 7.648, 15.041], [8.562, 0.093, 18.704], [3.55, 0.231, 16.889], [4.965, 8.004, 19.086], [3.325, 4.253, 13.954], [1.224, 1.46, 11.808], [5.126, 7.286, 12.627], [4.3, 9.028, 10.675], [6.589, 9.416, 18.571], [1.561, 1.515, 16.315]]}, "structure_after_r2SCAN": {"cell_angstrom": [10.5, 10.5, 28.0], "elements": "O Si Si Si O O O Si O O O O O O O Si O O Si Si O O Si O O Si O O Si O Si O Si O Si O O O Si O O O O O Si Si O O O Si O O O O Si O O Si O O O O O Si O Si O Si Si Si O O O O O Hf O Hf O O Hf Hf Hf Hf Hf O O O Hf O O O O Hf O Hf O O O O O O O O O O O O O Hf O Hf Hf O Hf Hf O O O O Hf Hf O O O Hf O O Hf O Hf Hf Hf O O O Hf O O O O Hf O O O Po O O O O O Po O O Po Po", "tags": "111010100110101011000100100011101000011111101111011010101000010100111010111121111111212121222221221212221222122122211111211122211122221122122121111111111111", "positions_angstrom": [[0.34, 8.457, 12.899], [7.706, 9.407, 10.133], [1.67, 8.549, 11.994], [6.634, 8.382, 7.436], [3.368, 3.035, 17.135], [3.826, 2.789, 8.751], [5.18, 6.58, 10.171], [9.465, 2.589, 8.203], [0.504, 2.255, 7.74], [2.831, 7.771, 12.828], [1.254, 8.206, 10.454], [0.215, 10.23, 7.697], [6.332, 4.394, 13.576], [9.564, 5.928, 6.016], [7.565, 0.481, 10.46], [0.152, 10.073, 6.062], [8.815, 1.969, 14.75], [7.145, 5.244, 11.245], [8.408, 1.641, 5.767], [4.251, 2.934, 7.211], [5.741, 6.997, 7.438], [8.952, 4.535, 12.993], [5.97, 5.375, 7.358], [7.142, 5.053, 6.295], [7.356, 2.758, 11.764], [5.689, 0.572, 6.029], [8.088, 7.968, 6.892], [10.138, 7.206, 8.327], [3.1, 7.843, 14.453], [2.447, 10.148, 11.951], [5.889, 5.122, 10.277], [8.391, 1.663, 7.401], [3.928, 2.741, 10.357], [6.766, 9.087, 8.878], [2.854, 0.858, 6.074], [1.548, 0.157, 5.402], [4.211, 0.313, 5.359], [1.127, 0.769, 9.918], [10.243, 7.683, 9.916], [10.739, 8.18, 17.038], [4.916, 3.931, 10.789], [9.434, 1.31, 12.132], [2.495, 3.011, 11.096], [4.683, 4.481, 6.912], [5.425, 7.83, 11.158], [7.471, 4.244, 12.484], [6.927, 8.555, 11.263], [9.246, 2.408, 9.806], [3.076, 2.492, 6.149], [9.42, 0.876, 13.773], [9.811, 6.597, 11.003], [6.43, 4.784, 8.794], [9.248, 8.997, 10.004], [9.149, 4.119, 7.807], [2.195, 5.006, 14.362], [2.651, 0.53, 7.685], [4.294, 1.224, 10.844], [9.586, 7.378, 6.793], [9.504, 0.503, 5.368], [8.792, 3.213, 5.368], [6.974, 1.133, 5.178], [5.355, 5.418, 15.812], [6.045, 9.573, 6.523], [5.103, 4.354, 14.605], [5.433, 1.809, 7.065], [8.686, 4.574, 6.313], [2.504, 6.464, 15.291], [8.331, 1.778, 10.991], [4.201, 10.316, 11.656], [1.196, 0.878, 8.318], [8.803, 9.904, 13.981], [10.424, 8.464, 5.896], [7.246, 3.181, 16.941], [0.548, 0.659, 13.917], [1.805, 3.203, 19.107], [10.54, 9.062, 14.954], [10.573, 1.908, 20.816], [3.375, 4.404, 18.561], [6.908, 6.339, 17.919], [5.348, 0.703, 18.774], [9.713, 6.376, 13.025], [10.588, 4.105, 18.48], [8.746, 7.19, 17.026], [10.523, 9.815, 18.368], [7.073, 5.687, 22.204], [8.915, 8.34, 18.79], [5.324, 9.639, 22.569], [5.042, 2.837, 15.163], [5.324, 8.271, 21.098], [5.032, 10.232, 12.976], [3.568, 4.436, 20.618], [7.072, 7.154, 20.81], [10.576, 4.436, 20.621], [10.572, 5.685, 22.207], [3.571, 1.907, 20.813], [8.718, 1.722, 16.742], [5.32, 4.39, 22.569], [1.825, 9.635, 22.57], [1.737, 10.964, 18.1], [10.572, 7.155, 20.814], [5.343, 3.562, 18.752], [1.825, 4.389, 22.581], [1.822, 1.578, 22.631], [8.822, 1.582, 22.63], [3.628, 8.494, 17.074], [8.819, 6.833, 22.628], [7.08, 4.434, 20.621], [5.324, 1.58, 22.623], [9.692, 7.218, 15.114], [5.323, 3.021, 21.097], [7.08, 9.684, 20.615], [5.365, 2.075, 16.951], [1.822, 8.27, 21.095], [1.822, 6.832, 22.628], [8.823, 8.272, 21.096], [2.077, 7.271, 17.377], [6.909, 0.685, 16.607], [2.055, 8.938, 15.032], [8.808, 3.256, 19.045], [1.85, 8.516, 18.983], [10.573, 10.932, 22.201], [3.617, 9.984, 18.388], [1.067, 5.543, 13.364], [10.05, 10.491, 16.402], [3.574, 7.156, 20.814], [7.075, 10.936, 22.2], [10.575, 9.685, 20.614], [9.192, 5.361, 17.644], [7.259, 4.466, 18.443], [1.711, 3.703, 15.165], [1.822, 3.023, 21.105], [8.825, 3.025, 21.102], [3.572, 10.932, 22.2], [8.828, 4.39, 22.579], [3.879, 6.209, 17.985], [7.083, 8.165, 16.216], [3.572, 5.684, 22.205], [7.076, 1.906, 20.81], [10.606, 2.644, 17.079], [5.324, 6.832, 22.631], [8.826, 9.639, 22.571], [5.306, 7.141, 16.854], [3.572, 9.684, 20.613], [7.881, 7.128, 13.369], [1.517, 5.484, 18.055], [6.564, 8.552, 13.835], [4.655, 7.944, 14.938], [8.878, 0.576, 18.555], [3.904, 0.633, 16.68], [5.306, 8.521, 18.893], [3.71, 4.737, 13.811], [1.28, 1.51, 11.783], [5.352, 7.325, 12.662], [4.406, 9.022, 10.688], [6.964, 9.911, 18.392], [1.969, 1.816, 16.271]]}, "run_times": ["melt and quench of 2 cells with the learned potential PET-MAD, 64 runs (156 atoms): 1,996 to 5,693 s each on 4 vCPUs (AMD EPYC, Intel Xeon).", "r²SCAN relaxation, 128 runs (156 atoms): 351 to 2,498 s each on 16 vCPUs (AMD EPYC, Intel Xeon).", "HSE06 single point, 4 runs (156 atoms): 860 to 1,402 s each on 16 vCPUs (AMD EPYC, Intel Xeon)."]}